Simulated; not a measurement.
{"material": "P-31c Ti₃O(0001) on Fm-3m Pt(111)", "family": "joints between two conductors", "design": {"substrate": "Pt", "film": "Ti3O", "fit": 1}, "method": "One abrupt interface between two stoichiometric slabs in vacuum, at 0 K, with the film strained to the substrate. Indices are on the axes of each space group's standard setting. Each crystal was relaxed beforehand in r²SCAN+rVV10 in VASP. The learned potential PET-MAD ranked its faces and endings, and with D3 chose the arrangement, and but for magnetic metals and some other magnets set the film's thinning and inner displacements and each slab's far face, which DFT holds as they are. r²SCAN+rVV10 in our DFT code (PAW, 480 eV, dipole correction) relaxed up to 6 Å on each side of the interface, and the same atoms of each slab alone, for up to three pairs of endings. The values are those of the pair with the highest work of separation less the cost of its two cuts, which is the potential's less what the bare slabs gain in DFT.", "check_against_measurements": {"summary": "The works were compared with published values for 30 pairs. The 6 pairs of solid elements, whose values rest on estimated surface energies, were 0.27 J/m² off (root mean square), but the 24 of a metal on a carbide, nitride or boride, mostly measured as liquid drops and then raised by 28% (the median by which the solid metals' calculated surface energies exceed their liquids' measured surface tensions), were 1.3 J/m² too high on average, and their differences hardly beat predicting none (1.15 against 1.26 J/m²). The work functions of 41 faces, nearly all of elements, were 0.31 eV off, and 0.11 eV too low on average. Works between other compounds, and the distance, are unchecked. About a fifth of the library was added after this comparison: most of its magnets, ordered alloys and semimetals, every crystal of over 24 atoms, and those with Pr, Nd or a noble gas.", "properties": {"work of separation": {"bar": "missed, with an error in a change of 1.18 J/m², against a bar of 0.45 and 1.44 for predicting no change", "least_change_taken_as_resolved": "1.45 J/m²"}, "contact potential": {"bar": "missed, with an error in a change of 0.41 eV, against a bar of 0.30 and 0.82 for predicting no change", "least_change_taken_as_resolved": "0.45 eV"}}}, "warnings": ["Nothing tests how far the two crystals would react in time, or whether this interface could be grown. Other faces, endings or oxygen contents can give very different values."], "substrate": {"formula": "Pt", "space_group": "Fm-3m", "lattice_lengths_A": [3.935, 3.935, 3.935], "face": "(111)", "cells_in_the_ending": 1, "outer_planes_before_relaxing": "Pt, Pt at 2.3 Å", "bare_work_function_eV": 5.85}, "film": {"formula": "Ti3O", "space_group": "P-31c", "lattice_lengths_A": [5.127, 5.127, 9.462], "face": "(0001)", "cells_in_the_ending": 1, "outer_planes_before_relaxing": "Ti₃, Ti₃ at 2.2 Å", "on_the_relaxed_bare_face": "each element's outermost atom lies at a depth of 0.0 Å for Ti and 3.5 Å for O", "note": "The lattice lengths are the unstrained crystal's, and the bare levels the strained film's.", "bare_work_function_eV": 4.81}, "fit": "4 cells of Ti₃O(0001) on 13 of Pt(111), with [2-1-10] along [3-41], in 87.2 Å² and 174 atoms; the film is strained by −2.1% and −2.1% in the plane and +1.4% along its normal", "values": {"work_of_separation_J_per_m2": 6.48, "shortest_distance_across_A": 2.39, "contact_potential_eV": -1.04}, "standard_errors": {}, "definitions": {"work_of_separation_J_per_m2": "The energy to part the interface into two relaxed slabs, with the film still strained.", "shortest_distance_across_A": "The shortest distance between an atom of the substrate and one of the film.", "contact_potential_eV": "The film's work function less the substrate's, on the bare faces that join."}, "search": ["the learned potential PET-MAD, with D3's dispersion, relaxed 96 placings of 3 pairs of endings, and has a work of separation of 6.64 J/m² for this one", "Ti₃O ends, before relaxing and in one cell of its face, in Ti₃, Ti₃ at 2.2 Å"], "other_endings": [], "bonding": "shortest distance across 2.39 Å (Ti–Pt, the film's atom first); contacts within 1.17 times their covalent radii and 0.7 Å of both atoms' shortest: Ti–Pt 37.9 per nm² at 2.39–3.15 Å", "structure": {"cell_A": [[-2.783, 9.64, 0.0], [-6.957, -7.23, 0.0], [0.0, 0.0, 40.32]], "symbols": "Pt Pt Pt Pt Pt Pt Pt Pt Pt Pt Pt Pt Pt Pt Pt Pt Pt Pt Pt Pt Pt Pt Pt Pt Pt Pt Pt Pt Pt Pt Pt Pt Pt Pt Pt Pt Pt Pt Pt Pt Pt Pt Pt Pt Pt Pt Pt Pt Pt Pt Pt Pt Pt Pt Pt Pt Pt Pt Pt Pt Pt Pt Pt Pt Pt Pt Pt Pt Pt Pt Pt Pt Pt Pt Pt Pt Pt Pt O O Ti Ti Ti Ti Ti Ti O O Ti Ti Ti Ti Ti Ti O O Ti Ti Ti Ti Ti Ti O O Ti Ti Ti Ti Ti Ti O O Ti Ti Ti Ti Ti Ti O O Ti Ti Ti Ti Ti Ti O O Ti Ti Ti Ti Ti Ti O O Ti Ti Ti Ti Ti Ti O O Ti Ti Ti Ti Ti Ti O O Ti Ti Ti Ti Ti Ti O O Ti Ti Ti Ti Ti Ti O O Ti Ti Ti Ti Ti Ti", "substrate_atoms": 78, "positions_from_the_learned_potential_A": [[-4.17, -4.01, 6.96], [-5.56, -3.21, 9.25], [-5.57, 4.82, 11.5], [-4.17, -4.02, 13.76], [-5.55, -3.22, 16.04], [-5.76, -4.8, 18.4], [-5.56, -1.6, 6.96], [-6.96, -0.8, 9.25], [-4.17, -2.41, 11.5], [-5.55, -1.61, 13.76], [-6.91, -0.81, 16.09], [-6.82, -2.25, 18.4], [-6.96, 0.81, 6.96], [-8.35, 1.61, 9.25], [-5.57, 0.0, 11.5], [-6.93, 0.78, 13.76], [-8.3, 1.54, 16.01], [-8.54, -0.3, 18.39], [-2.78, -1.6, 6.96], [-4.17, -0.8, 9.25], [-4.17, 7.23, 11.5], [-2.77, -1.61, 13.76], [-4.08, -0.81, 16.04], [-4.1, -2.6, 18.41], [-4.17, 0.81, 6.96], [-5.56, 1.61, 9.25], [-2.78, 0.0, 11.5], [-4.15, 0.8, 13.76], [-5.51, 1.56, 16.07], [-5.04, -0.18, 18.51], [-5.56, 3.22, 6.96], [-6.96, 4.02, 9.25], [-4.17, 2.41, 11.5], [-5.57, 3.19, 13.76], [-6.99, 3.94, 16.04], [-6.81, 1.8, 18.48], [-1.39, 0.81, 6.96], [-2.78, 1.61, 9.25], [-0.0, 0.0, 11.5], [-1.37, 0.83, 13.76], [-2.75, 1.67, 16.07], [-2.28, 0.44, 18.49], [-2.78, 3.22, 6.96], [-4.17, 4.02, 9.25], [-1.39, 2.41, 11.5], [-2.79, 3.23, 13.76], [-4.22, 4.0, 16.07], [-4.16, 2.42, 18.52], [-4.17, 5.63, 6.96], [-5.56, 6.43, 9.25], [-2.78, 4.82, 11.5], [-4.2, 5.62, 13.76], [-5.57, 6.39, 16.1], [-5.97, 4.48, 18.52], [-8.35, 3.22, 6.96], [-6.96, -5.62, 9.25], [-6.96, 2.41, 11.5], [-8.35, 3.2, 13.75], [-6.96, -5.59, 16.1], [-9.36, 2.37, 18.4], [-6.96, -4.01, 6.96], [-1.39, 4.02, 9.25], [-5.57, -4.82, 11.5], [-6.95, -4.01, 13.76], [-1.42, 4.08, 16.04], [-1.48, 2.96, 18.52], [-8.35, -1.6, 6.96], [-2.78, 6.43, 9.25], [-6.96, -2.41, 11.5], [-8.35, -1.6, 13.75], [-2.84, 6.43, 16.01], [-3.38, 5.03, 18.48], [-2.78, 8.04, 6.96], [-1.39, -0.8, 9.25], [-8.35, 0.0, 11.5], [-2.78, 8.03, 13.74], [-1.34, -0.74, 16.01], [-4.34, 7.56, 18.39], [-2.78, 8.04, 33.36], [-6.95, 1.62, 33.36], [-5.84, 2.83, 32.39], [-6.45, 0.05, 32.39], [-8.56, 1.97, 32.39], [-0.44, 0.01, 30.11], [-6.72, -4.42, 30.12], [-7.42, 3.23, 30.12], [-2.77, 8.04, 28.86], [-6.25, -6.02, 28.85], [-8.59, 2.02, 27.58], [-5.09, -4.83, 27.58], [-0.9, 1.63, 27.58], [-7.39, 3.22, 25.35], [-8.11, 0.44, 25.35], [-5.34, 1.2, 25.35], [-2.77, 8.04, 24.07], [-6.95, 1.63, 24.07], [-5.83, 2.84, 22.78], [-6.47, 0.03, 22.84], [-8.58, 2.03, 22.81], [-0.6, -0.02, 20.62], [-6.79, -4.36, 20.62], [-7.53, 3.31, 20.41], [-1.39, 3.22, 33.36], [-5.56, -3.2, 33.36], [-4.45, -1.99, 32.39], [-5.06, -4.77, 32.39], [-7.17, -2.85, 32.39], [-1.83, 4.83, 30.11], [-8.12, 0.4, 30.12], [-6.03, -1.59, 30.12], [-1.38, 3.22, 28.86], [-7.64, -1.2, 28.85], [-7.2, -2.8, 27.58], [-6.48, -0.01, 27.58], [-2.3, 6.44, 27.58], [-5.99, -1.6, 25.36], [-6.72, -4.38, 25.36], [-3.95, -3.62, 25.36], [-1.38, 3.23, 24.08], [-5.55, -3.2, 24.08], [-4.4, -2.01, 22.82], [-5.09, -4.8, 22.82], [-7.16, -2.81, 22.82], [-1.71, 4.9, 20.4], [-8.08, 0.58, 20.61], [-5.94, -1.55, 20.61], [-6.26, 4.43, 33.36], [-3.47, 5.23, 33.36], [-2.36, 6.45, 32.39], [-2.98, 3.66, 32.39], [-5.08, 5.58, 32.39], [-3.92, -3.61, 30.11], [-3.25, -0.81, 30.12], [-3.94, 6.85, 30.12], [-6.25, 4.42, 28.86], [-2.77, -2.4, 28.85], [-5.11, 5.64, 27.58], [-1.61, -1.22, 27.58], [-4.38, -1.99, 27.58], [-3.9, 6.83, 25.35], [-4.63, 4.05, 25.35], [-1.86, 4.82, 25.35], [-6.26, 4.42, 24.07], [-3.45, 5.23, 24.07], [-2.29, 6.44, 22.81], [-2.96, 3.66, 22.78], [-5.08, 5.61, 22.85], [-3.92, -3.7, 20.62], [-3.24, -0.94, 20.4], [-3.81, 6.74, 20.61], [-4.86, -0.39, 33.36], [-2.08, 0.41, 33.36], [-0.97, 1.63, 32.39], [-1.58, -1.16, 32.39], [-3.69, 0.76, 32.39], [-5.31, 1.21, 30.11], [-4.64, 4.01, 30.12], [-2.55, 2.03, 30.12], [-4.86, -0.39, 28.86], [-4.16, 2.42, 28.85], [-3.72, 0.82, 27.58], [-3.0, 3.6, 27.58], [-5.77, 2.83, 27.58], [-2.52, 2.01, 25.34], [-3.24, -0.77, 25.35], [-0.47, -0.01, 25.36], [-4.85, -0.4, 24.07], [-2.08, 0.4, 24.07], [-0.94, 1.62, 22.85], [-1.62, -1.21, 22.81], [-3.69, 0.76, 22.78], [-5.34, 1.26, 20.59], [-4.58, 4.02, 20.59], [-2.57, 1.98, 20.6]], "relaxed_positions_A": [[-4.17, -4.01, 6.96], [-5.56, -3.21, 9.25], [-5.57, 4.82, 11.5], [-4.19, -4.0, 13.76], [-5.57, -3.17, 16.05], [-5.55, -4.77, 18.41], [-5.56, -1.6, 6.96], [-6.96, -0.8, 9.25], [-4.17, -2.41, 11.5], [-5.56, -1.58, 13.77], [-6.94, -0.78, 16.04], [-6.98, -2.38, 18.41], [-6.96, 0.81, 6.96], [-8.35, 1.61, 9.25], [-5.57, 0.0, 11.5], [-6.95, 0.82, 13.74], [-8.32, 1.61, 16.0], [-8.44, -0.1, 18.3], [-2.78, -1.6, 6.96], [-4.17, -0.8, 9.25], [-4.17, 7.23, 11.5], [-2.79, -1.58, 13.76], [-4.14, -0.73, 16.05], [-4.2, -2.35, 18.41], [-4.17, 0.81, 6.96], [-5.56, 1.61, 9.25], [-2.78, 0.0, 11.5], [-4.16, 0.83, 13.74], [-5.54, 1.64, 16.02], [-5.49, -0.05, 18.42], [-5.56, 3.22, 6.96], [-6.96, 4.02, 9.25], [-4.17, 2.41, 11.5], [-5.58, 3.23, 13.74], [-6.96, 4.02, 16.05], [-6.87, 2.25, 18.41], [-1.39, 0.81, 6.96], [-2.78, 1.61, 9.25], [0.0, 0.0, 11.5], [-1.39, 0.85, 13.74], [-2.78, 1.7, 16.03], [-2.63, 0.2, 18.4], [-2.78, 3.22, 6.96], [-4.17, 4.02, 9.25], [-1.39, 2.41, 11.5], [-2.79, 3.25, 13.74], [-4.22, 4.06, 16.03], [-4.16, 2.45, 18.45], [-4.17, 5.63, 6.96], [-5.56, 6.43, 9.25], [-2.78, 4.82, 11.5], [-4.2, 5.65, 13.74], [-5.6, 6.48, 16.04], [-5.68, 4.85, 18.42], [-8.35, 3.22, 6.96], [-6.96, -5.62, 9.25], [-6.96, 2.41, 11.5], [-8.35, 3.24, 13.76], [-6.95, -5.55, 16.04], [-9.55, 2.47, 18.32], [-6.96, -4.01, 6.96], [-1.39, 4.02, 9.25], [-5.57, -4.82, 11.5], [-6.96, -3.98, 13.77], [-1.43, 4.09, 16.05], [-1.34, 2.56, 18.43], [-8.35, -1.6, 6.96], [-2.78, 6.43, 9.25], [-6.96, -2.41, 11.5], [-8.35, -1.58, 13.76], [-2.85, 6.47, 16.0], [-3.0, 4.91, 18.4], [-2.78, 8.04, 6.96], [-1.39, -0.8, 9.25], [-8.35, 0.0, 11.5], [-2.79, 8.06, 13.74], [-1.37, -0.7, 16.0], [-4.28, 7.43, 18.32], [-2.78, 8.05, 33.36], [-6.96, 1.63, 33.36], [-5.84, 2.85, 32.39], [-6.46, 0.06, 32.39], [-8.56, 1.98, 32.39], [-0.45, 0.02, 30.12], [-6.73, -4.41, 30.12], [-7.42, 3.25, 30.12], [-2.78, 8.05, 28.86], [-6.26, -6.0, 28.85], [-8.59, 2.04, 27.58], [-5.09, -4.82, 27.58], [-0.91, 1.64, 27.58], [-7.4, 3.23, 25.35], [-8.12, 0.45, 25.35], [-5.34, 1.22, 25.35], [-2.78, 8.05, 24.07], [-6.96, 1.64, 24.07], [-5.83, 2.85, 22.76], [-6.47, 0.05, 22.8], [-8.59, 2.04, 22.79], [-0.61, -0.0, 20.57], [-6.77, -4.37, 20.59], [-7.5, 3.34, 20.52], [-1.39, 3.23, 33.36], [-5.57, -3.19, 33.36], [-4.45, -1.97, 32.39], [-5.07, -4.76, 32.39], [-7.17, -2.84, 32.39], [-1.84, 4.84, 30.12], [-8.12, 0.41, 30.12], [-6.03, -1.57, 30.12], [-1.39, 3.23, 28.86], [-7.65, -1.18, 28.85], [-7.2, -2.78, 27.58], [-6.49, 0.0, 27.58], [-2.3, 6.46, 27.58], [-6.01, -1.59, 25.36], [-6.73, -4.38, 25.36], [-3.95, -3.61, 25.36], [-1.39, 3.23, 24.08], [-5.56, -3.19, 24.1], [-4.42, -1.99, 22.82], [-5.09, -4.77, 22.82], [-7.17, -2.81, 22.82], [-1.72, 4.86, 20.52], [-8.05, 0.56, 20.57], [-5.98, -1.55, 20.58], [-6.26, 4.44, 33.36], [-3.48, 5.24, 33.36], [-2.37, 6.46, 32.39], [-2.98, 3.68, 32.39], [-5.09, 5.6, 32.39], [-3.92, -3.6, 30.12], [-3.25, -0.79, 30.12], [-3.94, 6.86, 30.12], [-6.26, 4.44, 28.86], [-2.78, -2.39, 28.85], [-5.12, 5.65, 27.58], [-1.62, -1.2, 27.58], [-4.39, -1.98, 27.58], [-3.92, 6.84, 25.35], [-4.63, 4.06, 25.35], [-1.87, 4.83, 25.36], [-6.25, 4.43, 24.08], [-3.47, 5.24, 24.07], [-2.3, 6.46, 22.79], [-2.98, 3.67, 22.76], [-5.09, 5.62, 22.8], [-3.94, -3.64, 20.58], [-3.29, -0.9, 20.51], [-3.84, 6.73, 20.57], [-4.87, -0.38, 33.36], [-2.09, 0.42, 33.36], [-0.97, 1.64, 32.39], [-1.59, -1.14, 32.39], [-3.69, 0.78, 32.39], [-5.32, 1.22, 30.12], [-4.64, 4.03, 30.12], [-2.55, 2.04, 30.12], [-4.87, -0.38, 28.86], [-4.17, 2.43, 28.85], [-3.72, 0.83, 27.58], [-3.01, 3.62, 27.58], [-5.78, 2.84, 27.58], [-2.53, 2.02, 25.35], [-3.25, -0.76, 25.36], [-0.48, 0.0, 25.35], [-4.86, -0.37, 24.08], [-2.09, 0.42, 24.07], [-0.95, 1.63, 22.81], [-1.62, -1.2, 22.79], [-3.7, 0.78, 22.76], [-5.34, 1.3, 20.55], [-4.57, 4.02, 20.55], [-2.59, 1.99, 20.55]], "largest_force_eV_per_A": 0.038}, "run_times": ["structure search with the learned potential PET-MAD and D3 (174 atoms): 448 s on 16 vCPUs (Intel Xeon).", "r²SCAN+rVV10 relaxation of a slab in our DFT code, 3 runs (78 to 174 atoms): 93 to 672 s each on 16 vCPUs (AMD EPYC, Intel Xeon).", "r²SCAN+rVV10 single point of a slab in our DFT code (174 atoms): 409 s on 60 vCPUs (Intel Xeon).", "r²SCAN+rVV10 single point of a slab in our DFT code, 2 runs (78 to 96 atoms): 111 to 189 s each on 16 vCPUs (AMD EPYC)."]}